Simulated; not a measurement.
{"formula": "ZrTiFe", "space_group": "Imma", "property": "magnetic moments under pressure", "method": {"name": "r²SCAN, from cells of slightly less and more volume with the shape and atoms relaxed, at 0 K", "program": "dft", "known_error": "In our tests of r²SCAN on three strongly magnetic metals, the net moment's fall with pressure was within 12% of the measured one in two of them, but three times too small in YFe₂, and in 29 crystals whose d ln m/d ln V was 1 or more, another meta-GGA found no magnetic order in half, and typically differed by a factor of two in the rest."}, "notes": ["The remaining notes are on the crystal's structure and ground state.", "r²SCAN puts the magnetic metals Cr, Fe and Co too low in energy beside many of their compounds, so one that has been made can seem unstable, most of all where that element is among its competing phases.", "r²SCAN can give a metal moments that are too large, or that the real one lacks, and can choose the wrong order."], "values": {"log_moment_slope_with_log_volume": 2.5, "hydrostatic_bulk_modulus_GPa": 108}, "structure": {"cell": {"a": 5.209, "b": 5.462, "c": 7.126}, "sites": [["Zr", "4e", 0, 0.25, 0.6178], ["Ti", "4a", 0, 0, 0], ["Fe", "4c", 0.25, 0.25, 0.25]], "relaxed_in": "r²SCAN", "starting_structure": "a calculated one from the Alexandria database"}, "ground_state": {"method": "r²SCAN", "program": "dft", "energy_above_hull_meV_per_atom": 42, "magnetic_order": "ferrimagnetic"}, "notes_on_the_results": {"notes": ["With 2% less and more volume (steps of 0.02 in ln V), and the shape and atoms relaxed, in the same magnetic order, the pressure changes by +2.25 and −2.06 GPa, which is a bulk modulus of 108 GPa. Each 1% of volume changes a by 0.30%, b by 0.21% and c by 0.49%.", "The integral of the spin density's size, which is 1.39 μB per atom, changes by −5.03% when squeezed and by +4.98% when stretched, so d ln m/d ln V is 2.50. The net moment changes by +0.006 and −0.009 μB per formula unit."]}, "run_times": {"this_property": ["r²SCAN relaxation in a fixed cell, 6 runs (6 atoms, 10×10×10 k-mesh, spin-polarised): from 11 s (1 step) to 50 s (2 steps) on 16 vCPUs, summing to 2.4 min."]}}